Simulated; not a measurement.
{"formula": "MoN", "space_group": "Pm-3m", "property": "orbital make-up of the electronic states", "method": {"name": "r²SCAN, with Löwdin's projections of the states", "program": "our DFT code", "known_error": "In our tests on 61 crystals, our DFT code and VASP agreed within 0.05 eV on a centre and 1 point on a share nine times in ten, but another choice of orbitals often changes a share by 10 to 60% of itself, and typically moves a centre by 0.1 eV, or by 0.3 for an early metal's d and 0.7 for a metal's p."}, "notes": ["Our DFT code projects the states on free atoms' orbitals, made orthogonal by Löwdin's method, and our own script averages over energy, so counts and shares are approximate.", "A shell's centre is the mean energy of the middle 80% of its filled states, over all its element's atoms, and its marks are the means around their 10% and 90% points. Its count includes its share of the bonds, so a formally empty shell has one too.", "What a shell has below the lowest energy that is counted, as in the 2s bands of N, O and F, is left out, so its count can be short.", "Energies are from the Fermi level, and states are counted down to −12 eV. A shell may have gaps between its marks, so its centre is a mean and needn't be a level. Weight in a distant band can pull a mark far out, and the centre too.", "Densities of states are of both spins, and are converged to about 5%, except beside narrow peaks and in dips. Those at the Fermi level are averaged over about 0.1 eV, so beside a steep edge they take in its tail.", "The rest of the states lies in shells that aren't named, such as most elements' outer s, or in no orbital, as between the atoms. Most metals' empty p shells aren't projected on, so their neighbours' counts and shares take in part of that weight."], "caution": "The crystal's structure or ground state is in some doubt; see the notes after the results.", "values": {"filled_shells": {"Mo 4d": {"electrons_per_atom": 4.4, "centre_eV": -3.46, "lower_mark_eV": -6.6, "upper_mark_eV": -0.9}, "N 2p": {"electrons_per_atom": 4.0, "centre_eV": -4.47, "lower_mark_eV": -6.8, "upper_mark_eV": -1.6}}, "states_at_the_fermi_level_per_eV_per_atom": 0.38, "mean_states_per_eV_per_atom_in_ranges_from_the_fermi_level": {"−1.5 to 0 eV": 0.45, "−0.3 to 0 eV": 0.35, "0 to 0.3 eV": 0.38, "0 to 1.5 eV": 0.44}, "shares_at_the_fermi_level_percent": {"Mo 4d": 86, "N 2p": 8, "the rest": 6}, "states_at_the_fermi_level_per_eV_per_atom_of_its_element": {"Mo 4d": 0.66, "N 2p": 0.064}}, "structure": {"cell": {"a": 4.094}, "sites": [["Mo", "3c", 0, 0.5, 0.5], ["N", "3d", 0.5, 0, 0]], "relaxed_in": "r²SCAN", "starting_structure": "a calculated one from the Alexandria database"}, "ground_state": {"method": "r²SCAN", "program": "our DFT code", "energy_above_hull_meV_per_atom": 102, "magnetic_order": "none"}, "notes_on_the_results": {"notes": ["Within 1.5 eV of the Fermi level the density of states, per eV and atom and averaged over about 0.1 eV, is highest (0.98) at −1.40 eV. It stays above half of that from −2.23 to −1.07 eV, which reaches beyond those 1.5 eV. Within 1.5 eV of the Fermi level it is lowest (0.13) at −0.65 eV.", "The remaining notes are on the crystal's structure and ground state.", "Another structure of this formula, a measured one (COD 1532798) in space group P6_3mc, lies 69 meV per atom below the crystal."]}, "run_times": {"this_property": ["Our DFT code, r²SCAN single point with density of states (6 atoms, 9×9×9 k-mesh, 16×16×16 k-mesh for the density of states): 8 s on 4 vCPUs (AMD EPYC)."]}}